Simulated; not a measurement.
{"formula": "Cs5Ac2F12", "space_group": "C2/m", "property": "relaxed structure and formation energy", "method": {"name": "r²SCAN", "program": "dft", "known_error": "On oxides and halides in our tests, it missed measured formation enthalpies by 0.07 eV per atom and volumes by 1% on average."}, "notes": ["A learned potential took the relaxation's first steps, and DFT finished it. No distortion of lower symmetry was looked for, except any that an order of spins or orbitals brings, so the crystal may be unstable against one.", "The values with spin–orbit coupling rest on a further run, with no atom moved and the spins started along c. All the others leave it out.", "The hull is built from a list of measured and predicted phases of these elements, in the same method. Most of those were relaxed by a learned potential and then loosely by DFT, which in a few left the potential's cell as it was.", "A label such as Cs1 counts that element's sites, in the structure's order.", "The formation energy is relative to bcc Cs, fcc Ac and F₂ molecules.", "Our list of phases has no other structure of this formula, so none was compared.", "Actinium has no stable isotope, so this crystal is radioactive.", "r²SCAN can give a metal moments that are too large, or that the real one lacks, and can choose the wrong order."], "caution": "Some of these results are doubtful; see the notes after them.", "structure": {"cell": {"a": 15.102, "b": 8.68, "c": 7.209, "beta": 96.21}, "sites": [["Cs", "2a", 0, 0, 0], ["Cs", "4i", 0.2354, 0, 0.4885], ["Cs", "4i", 0.3645, 0, 0.9894], ["Ac", "4h", 0, 0.256, 0.5], ["F", "4i", 0.0615, 0, 0.6355], ["F", "4i", 0.4828, 0, 0.6872], ["F", "8j", 0.1042, 0.2101, 0.2674], ["F", "8j", 0.1425, 0.2947, 0.6896]], "relaxed_in": "r²SCAN", "before_relaxation": {"source": "a calculated one from the Alexandria database", "space_group": "C2/m", "cell": {"a": 15.226, "b": 8.85, "c": 7.27, "beta": 96.81}, "sites": [["Cs", "2a", 0, 0, 0], ["Cs", "4i", 0.2342, 0, 0.4759], ["Cs", "4i", 0.3641, 0, 0.9862], ["Ac", "4h", 0, 0.2575, 0.5], ["F", "4i", 0.062, 0, 0.6315], ["F", "4i", 0.479, 0, 0.681], ["F", "8j", 0.1007, 0.2095, 0.2669], ["F", "8j", 0.141, 0.2964, 0.6939]]}}, "values": {"formation_energy_eV_per_atom": -3.391, "energy_above_hull_meV_per_atom": 76, "cohesive_energy_eV_per_atom": 4.5, "band_gap_eV": 0.0, "states_at_fermi_level_per_eV_per_atom": 0.64, "unenhanced_sommerfeld_coefficient_mJ_per_K2_per_mol_of_atoms": 1.51, "density_g_per_cm3": 4.76, "volume_Å3_per_atom": 24.72, "magnetic_order": "ferromagnetic", "kind_of_order_is_decided_in_this_method": false, "net_moment_μB_per_formula_unit": 1.0, "formation_energy_with_spin_orbit_eV_per_atom": -3.396, "band_gap_with_spin_orbit_eV": 0.0, "states_at_fermi_level_with_spin_orbit_per_eV_per_atom": 0.6, "dimensions_of_bonding": 3, "is_polar": false, "nearest_neighbours_Å": {"Ac–F": 2.44, "F–F": 2.55, "Cs–F": 2.88}, "neighbours": {"Cs1": "6 F (2 at 2.88 and 4 at 2.98 Å)", "Cs2": "10 F (7 at 2.94 to 3.33 and 3 at 3.79 to 3.85 Å) [2 more F at 4.48 to 4.57 Å]", "Cs3": "6 F at 2.93 to 3.19 Å", "Ac": "8 F at 2.44 to 2.56 Å", "F1": "1 F at 2.55 Å, 2 Ac at 2.56 Å and 2 Cs at 2.88 and 2.94 Å", "F2": "2 Ac at 2.54 Å (113° apart) and 2 Cs at 2.96 and 3.10 Å", "F3": "1 Ac at 2.45 Å and 4 Cs (3 at 2.98 to 3.19 and 1 at 3.79 Å)", "F4": "1 Ac at 2.44 Å and 3 Cs (1 at 2.93, 1 at 2.95 and 1 at 3.33 Å)"}, "shortest_distances_of_other_pairs_Å": {"Cs–Cs": 3.91}, "lowest_mixture_of_other_formulas": [{"formula": "CsAcF4", "space_group": "Pnma", "share_of_atoms": 0.632, "formation_energy_eV_per_atom": -4.025, "structure_is_by_analogy": true}, {"formula": "CsF", "space_group": "Fm-3m", "share_of_atoms": 0.21, "formation_energy_eV_per_atom": -2.856, "structure_is_from": "the Materials Project"}, {"formula": "CsF2", "space_group": "I4/mmm", "share_of_atoms": 0.158, "formation_energy_eV_per_atom": -2.049, "structure_is_from": "Alexandria"}], "energy_above_that_mixture_meV_per_atom": 76}, "notes_on_the_results": {"notes": ["The states at the Fermi level are averaged over about 0.1 eV. Its bands overlap so little that this average may be what gives it most of them, so they and the Sommerfeld coefficient are only rough.", "Through its 8 F, Ac shares edges with 2 Ac. That count leaves out Cs.", "The magnetic order is undecided, since a rougher run with opposed spins, which are slight within the atomic spheres, ended near or below parallel spins and wasn't followed up.", "Any gap is under 0.05 eV, as the valence and conduction bands touch or nearly do. The crystal's carriers and moments are those of holes in its anions' p bands. A functional without exact exchange spreads such holes too far, and so can a hybrid on the same symmetric structure. A real crystal would probably trap them, on single anions or in bonds between two, and not be a magnetic metal."]}, "run_times": {"relaxation_and_ground_state": ["The learned potential PET-MAD, first guess at the structure, which DFT may not use (19 atoms): 17 s on 4 vCPUs (AMD EPYC).", "r²SCAN single point (19 atoms, 24 k-points, spin-polarised): 2.3 min on 4 vCPUs (Intel Xeon).", "r²SCAN single point, 12 runs (19 atoms): from 12 s (72 k-points, light settings) to 7.0 min (72 k-points, spin-polarised, light settings) on 16 vCPUs (Intel Xeon), summing to 25 min.", "r²SCAN relaxation (19 atoms, 90 k-points, spin-polarised, 9 steps): 9.9 min on 16 vCPUs (Intel Xeon).", "r²SCAN single point with band energies, 2 runs (19 atoms, 192 k-points, spin-polarised): 1.9 min (bands at 14 k-points) and 2.5 min (bands at 159 k-points) on 16 vCPUs (Intel Xeon).", "r²SCAN single point with density of states (19 atoms, 48 k-points, 384-point k-mesh for the density of states, spin-polarised): 84 s on 16 vCPUs (Intel Xeon).", "r²SCAN+SOC single point with density of states (19 atoms, 48 k-points, 384-point k-mesh for the density of states): 16 min on 16 vCPUs (Intel Xeon).", "Together these used 15 vCPU-hours."]}}